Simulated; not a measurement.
{"formula": "AlSnIrO6", "space_group": "P-31c", "property": "relaxed structure and formation energy", "method": {"name": "r²SCAN", "program": "our DFT code", "known_error": "On oxides and halides in our tests, it missed measured formation enthalpies by 0.07 eV per atom and volumes by 1% on average. Its competing phases and elements may have used any of our builds. Put on one zero, their energies agreed within 0.13 meV per atom in nine of ten, but about one magnetic run in fifty ended in another state."}, "notes": ["A learned potential took the relaxation's first steps, and DFT finished it. No distortion of lower symmetry was looked for, except any that an order of spins or orbitals brings, so the crystal may be unstable against one.", "The values with spin–orbit coupling rest on a further run, with no atom moved and the spins started along c. All the others leave it out. In our tests on six compounds, our DFT code and VASP differed by 0.01 eV per atom on average in the coupling's effect on the formation energy.", "The hull is built from a list of measured and predicted phases of these elements, in the same method. Most of those were relaxed by a learned potential and then loosely by DFT, which in a few left the potential's cell as it was.", "In our tests the cohesive energies of 22 transition metals missed by 0.4 eV per atom on average, and a compound carries its elements' errors in proportion.", "Our list of phases has no other structure of this formula, so none was compared.", "With spin–orbit coupling a gap in r²SCAN is usually too narrow, so it needn't be nearer the real one than the gap without.", "The magnetic orders were compared without spin–orbit coupling, which is strong on Ir, and can change which is lowest.", "r²SCAN can choose the wrong magnetic order, or give one to a crystal that really has none."], "caution": "Some of these results are doubtful; see the notes after them.", "structure": {"cell": {"a": 4.972, "c": 8.804}, "sites": [["Al", "2c", "1/3", "2/3", 0.25], ["Sn", "2b", 0, 0, 0], ["Ir", "2d", "2/3", "1/3", 0.25], ["O", "12i", 0.0107, 0.3532, 0.1328]], "relaxed_in": "r²SCAN", "before_relaxation": {"source": "a calculated one from the Alexandria database", "space_group": "P-31c", "cell": {"a": 5.037, "c": 8.918}, "sites": [["Al", "2c", "1/3", "2/3", 0.25], ["Sn", "2b", 0, 0, 0], ["Ir", "2d", "2/3", "1/3", 0.25], ["O", "12i", 0.0113, 0.3552, 0.133]]}}, "values": {"formation_energy_eV_per_atom": -1.792, "energy_above_hull_meV_per_atom": 84, "cohesive_energy_eV_per_atom": 5.24, "band_gap_eV": 0.22, "gap_is_direct": false, "least_direct_gap_eV": 0.24, "density_g_per_cm3": 7.64, "volume_Å3_per_atom": 10.47, "magnetic_order": "antiferromagnetic", "kind_of_order_is_decided_in_this_method": true, "net_moment_μB_per_formula_unit": 0.0, "formation_energy_with_spin_orbit_eV_per_atom": -1.804, "band_gap_with_spin_orbit_eV": 0.0, "dimensions_of_bonding": 3, "is_polar": false, "nearest_neighbours_Å": {"Al–O": 1.89, "Ir–O": 1.96, "Sn–O": 2.09}, "neighbours": {"Al": "6 O at 1.89 Å [AlO₆ octahedron, angles 85 to 93°]", "Sn": "6 O at 2.09 Å [SnO₆ octahedron]", "Ir": "6 O at 1.96 Å [IrO₆ octahedron, angles 82 to 95°]", "O": "1 Al at 1.89 Å, 1 Ir at 1.96 Å and 1 Sn at 2.09 Å"}, "shortest_distances_of_other_pairs_Å": {"Al–Ir": 2.87, "Al–Sn": 3.62, "Sn–Ir": 3.62}, "lowest_mixture_of_other_formulas": [{"formula": "AlIrO4", "space_group": "I4_1md", "share_of_atoms": 0.667, "formation_energy_eV_per_atom": -1.879, "structure_is_from": "Alexandria"}, {"formula": "SnO2", "space_group": "P4_2/mnm", "share_of_atoms": 0.333, "formation_energy_eV_per_atom": -1.869, "structure_is_from": "the Materials Project"}], "energy_above_that_mixture_meV_per_atom": 84}, "notes_on_the_results": {"notes": ["Through its 6 O, Al shares edges with 3 Ir, and corners with 6 Sn. Through its 6 O, Sn shares corners with 6 Al and 6 Ir. Through its 6 O, Ir shares edges with 3 Al, and corners with 6 Sn.", "The formation energy is relative to fcc Al, grey Sn, fcc Ir and O₂ molecules.", "The band gap is indirect, from a point near k = (0.17, −0.08, 0.42) to a point near k = (0.08, 0.08, 0.03). The least direct gap lies at a point near k = (0.18, −0.09, 0.09). Here k is in the reciprocal axes of the conventional cell.", "With spin–orbit coupling it has no gap, as the valence and conduction bands touch.", "Without a U, the gap in r²SCAN of a compound with moments on an open d shell can be several times too narrow.", "By the formula's charges, its Ir has four 5d electrons, and in an octahedron spin–orbit coupling usually leaves such an ion with no moment (J = 0). So the real crystal may well have no moments on Ir, and no order of them. In our tests K₂OsBr₆ and Ba₂YIrO₆ kept their moments even with the coupling, though both are really non-magnetic (Warzanowski et al., doi:10.1103/PhysRevB.108.125120, 2023; and Hammerath et al., arXiv:1707.06027, 2017)."]}, "run_times": {"relaxation_and_ground_state": ["The learned potential PET-MAD, first guess at the structure, which DFT may not use (18 atoms): 11 s on 4 vCPUs (Intel Xeon).", "Our DFT code, r²SCAN single point, 3 runs (18 atoms): from 6 s (196 k-points, light settings) to 12 s (75 k-points, spin-polarised) on 4 vCPUs (AMD EPYC), summing to 28 s.", "Our DFT code, r²SCAN single point, 8 runs (spin-polarised): from 8 s (18 atoms, 196 k-points, light settings) to 28 s (36 atoms, 96 k-points, light settings) on 16 vCPUs (AMD EPYC), summing to 2.2 min.", "Our DFT code, r²SCAN relaxation, 2 runs (18 atoms, spin-polarised): 12 s (320 k-points, 2 steps) and 14 s (144 k-points, 5 steps) on 16 vCPUs (AMD EPYC).", "Our DFT code, r²SCAN single point with band energies, 5 runs (18 atoms, 320 k-points, spin-polarised): from 14 s (bands at 12 k-points) to 26 s (bands at 74 k-points) on 16 vCPUs (AMD EPYC), summing to 91 s.", "Our DFT code, r²SCAN single point with band energies (18 atoms, 75 k-points, bands at 12 k-points, spin-polarised): 23 s on 4 vCPUs (AMD EPYC).", "Our DFT code, r²SCAN+SOC single point with band energies (18 atoms, 75 k-points, bands at 12 k-points): 18 s on 16 vCPUs (AMD EPYC).", "Together these used 75 vCPU-minutes."]}}